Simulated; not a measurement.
{"formula": "Li2SrPbSb2", "space_group": "P-3m1", "property": "refractive index and optical absorption", "method": {"name": "r²SCAN+rVV10 by independent particles, moved to HSE06's gap, without excitons, local fields, phonons or spin–orbit coupling", "program": "dft", "known_error": "In our test on PbTe, whose gap spin–orbit coupling nearly closes, this method falsely made it a solar cell of 28% efficiency."}, "notes": ["The onsets share the error of HSE06's gap. In our tests on 56 compounds of Tl, Pb or Bi, HSE06 without spin–orbit coupling missed the measured gap by 0.5 eV on average, and was usually too wide.", "The remaining notes are on the crystal's structure and ground state.", "The ground state's two gaps alone don't show whether spin–orbit coupling has inverted the bands.", "Without spin–orbit coupling, the gap in r²SCAN+rVV10 of a compound of Pb, Bi or Po can be far wider than the real one, as it is in PbTe and Bi₂Te₃.", "With spin–orbit coupling a gap in r²SCAN+rVV10 is usually too narrow, unless the bands are inverted, so it needn't be nearer the real one than the gap without."], "caution": "Some of these results are doubtful; see the notes after them.", "values": {"refractive_index_at_long_wavelengths": 4.41, "electronic_permittivity": 19.4, "refractive_index_at_589_nm": 5.0, "refractive_index_at_589_nm_by_polarisation": {"across c": 4.97, "along c": 5.14}, "birefringence_at_long_wavelengths": 0.3, "birefringence_at_589_nm": 0.175, "abbe_number": null, "onset_of_direct_absorption_at_1_per_μm_eV": 1.22, "onset_above_band_gap_eV": 0.29, "onset_of_direct_absorption_at_10_per_μm_eV": 1.35, "direct_absorption_at_589_nm_per_μm": 75, "efficiency_of_an_ideal_solar_cell_0.5_μm_thick_by_direct_absorption_percent": 22.8}, "structure": {"cell": {"a": 4.834, "c": 7.813}, "sites": [["Li", "2d", "1/3", "2/3", 0.3387], ["Sr", "1a", 0, 0, 0], ["Pb", "1b", 0, 0, 0.5], ["Sb", "2d", "1/3", "2/3", 0.7454]], "relaxed_in": "r²SCAN+rVV10", "starting_structure": "a calculated one from the Alexandria database"}, "ground_state": {"method": "r²SCAN+rVV10", "program": "dft", "energy_above_hull_meV_per_atom": 10, "magnetic_order": "none"}, "notes_on_the_results": {"notes": ["Spin–orbit coupling takes much of HSE06's gap, so this spectrum, which lacks it, may be far from the real one.", "Every transition is moved up by 0.15 eV, which makes the least direct gap 1.20 eV, as in HSE06. The band gap in HSE06 is 0.93 eV, and without phonons nothing is absorbed between the two.", "The transition across r²SCAN+rVV10's least direct gap, at A, is allowed: its Kane energy 2|p|²/m is 4.99 eV, as a mean over polarisations (6.4 across c and 2.1 along c). That is summed over the 3 transitions within about 0.03 eV of the lowest.", "The polarisations' onsets lie close together: their spread, from where one reaches 1 per μm to where all do, is 0.05 eV.", "Up to 8 eV, the mean ε₂, smoothed by 0.1 eV, has a peak of 34 at 2.0 eV.", "Light of 589 nm lies above the direct gap, so the index there is the real part of a complex one, which we haven't tested and which can change fast with the wavelength. The mean index doesn't rise from 656 nm to 486, where it is 6.03 and 4.03, so it has no Abbe number.", "Sunlight (AM1.5G) offers 51.9 mA/cm² above the band gap of 0.93 eV, of which a film 500 nm thick on a mirror, with no reflection at its front, absorbs 39.1 by direct transitions. With only the radiative loss of a perfect absorber with that gap, a film's efficiency would be 22.8%.", "Spin–orbit coupling, which is left out, narrows the least direct gap by 0.86 eV, and may move the onsets by as much. A solar cell's efficiency could be far from this one.", "Spin–orbit coupling may invert these bands, which would make this spectrum's edge false."]}, "run_times": {"this_property": ["HSE06 single point with band energies (6 atoms, 144 k-points, bands at 3 k-points): 24 s on 16 vCPUs (AMD EPYC).", "r²SCAN+rVV10 single point with independent-particle optics (6 atoms, 243 k-points, 65 bands, k·p interpolation between the k-points): 31 s on 4 vCPUs (AMD EPYC).", "r²SCAN+rVV10 single point with independent-particle optics (6 atoms, 243 k-points, 1 k-point for the optics, 15 empty bands): 13 s on 4 vCPUs (AMD EPYC).", "Together these used 9.3 vCPU-minutes."]}}